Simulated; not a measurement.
{"formula": "HoMn2O5", "space_group": "Pbam", "property": "band gap and magnetic moments under pressure", "method": {"name": "r²SCAN+U (U = 1.7 eV on Mn), from cells of slightly less and more volume with the shape and atoms relaxed, at 0 K", "program": "our DFT code", "known_error": "In our tests of r²SCAN on nine mostly stiff crystals without moments, the gap's dE/d ln V was on average 1.0 eV from the measured one and its dE/dP 7 meV per GPa, though a soft crystal's error per GPa can be many times that, and those tests say nothing of a magnet's slopes; none of those tests used our PAW files with 4f in the core."}, "notes": ["With 4f held in the core, the band edges are those of the other electrons, and the real crystal may have a 4f level between them.", "The remaining notes are on the crystal's structure and ground state.", "Ho is calculated as trivalent, with its 4f electrons held in the core, so their moment and levels are left out. Its PAW file is pslibrary's, regenerated with an added f projector that was set by agreement with VASP.", "In our tests on oxides, the gap in r²SCAN with a U missed measured ones by 0.5 eV on average, and was about as often too wide as too narrow.", "r²SCAN+U can choose the wrong magnetic order, or give one to a crystal that really has none."], "values": {"gap_slope_with_pressure_meV_per_GPa": 6.6, "gap_slope_with_log_volume_eV": -1.15, "least_direct_gap_slope_with_log_volume_eV": -1.05, "log_moment_slope_with_log_volume": 0.28, "hydrostatic_bulk_modulus_GPa": 173}, "structure": {"cell": {"a": 7.211, "b": 8.462, "c": 5.679}, "sites": [["Ho", "4g", 0.1365, 0.3289, 0], ["Mn", "4e", 0, 0, 0.2542], ["Mn", "4h", 0.0865, 0.6512, 0.5], ["O", "4f", 0, 0.5, 0.27], ["O", "4g", 0.1636, 0.0567, 0], ["O", "4h", 0.1511, 0.0685, 0.5], ["O", "8i", 0.1066, 0.7939, 0.2414]], "relaxed_in": "r²SCAN+U (U = 1.7 eV on Mn)", "starting_structure": "a calculated one from the Materials Project"}, "ground_state": {"method": "r²SCAN+U", "program": "our DFT code", "energy_above_hull_meV_per_atom": 0, "band_gap_eV": 1.75, "magnetic_order_without_4f_moments": "antiferromagnetic"}, "notes_on_the_results": {"notes": ["With 2% less and more volume (steps of 0.02 in ln V), and the shape and atoms relaxed, in the same magnetic order, the pressure changes by +3.59 and −3.33 GPa, which is a bulk modulus of 173 GPa. Each 1% of volume changes a by 0.58%, b by 0.22% and c by 0.20%.", "The r²SCAN+U gap changes by +23 meV when squeezed and by −23 meV when stretched, so dE/d ln V is −1.15 eV and dE/dP is 6.6 meV per GPa.", "The least direct gap changes by +21 meV when squeezed and by −21 meV when stretched, so its dE/d ln V is −1.05 eV and its dE/dP is 6.1 meV per GPa.", "The integral of the spin density's size, which is 0.92 μB per atom, changes by −0.55% when squeezed and by +0.58% when stretched, so d ln m/d ln V is 0.28."]}, "run_times": {"this_property": ["Our DFT code, r²SCAN+U relaxation in a fixed cell, 6 runs (64 atoms, 64 k-points, spin-polarised): from 2.3 min (2 steps) to 7.6 min (5 steps) on 16 vCPUs (Intel Xeon), summing to 29 min.", "Our DFT code, r²SCAN+U single point with band energies, 3 runs (64 atoms, 64 k-points, spin-polarised): from 2.7 min (bands at 26 k-points) to 5.9 min (bands at 28 k-points) on 16 vCPUs (Intel Xeon), summing to 14 min.", "Together these used 12 vCPU-hours."]}}